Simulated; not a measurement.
{"material": "amorphous Al₇₀Si₃₀ oxynitride with 17% N", "family": "silicate glasses and oxynitrides", "design": {"base": "Al", "second": "Si", "second_percent": 30, "third": null, "third_percent": 0, "fourth": null, "fourth_percent": 0, "nitrogen": 17}, "nominal_atomic_percent": {"Al": 27.77, "N": 10.26, "O": 50.07, "Si": 11.9}, "method": "One cell of this glass, which learned potentials quenched from the melt and DFT then relaxed. One cell's values scatter about the glass's. Springs kept the hot anions from pairing. So fast a quench leaves more disorder than a real glass has, and the composition may really crystallise or unmix. VASP then calculated the cells in r²SCAN+rVV10 at one k-point, without spin. A cell counts as relaxed if no force is over 0.15 eV/Å. A learned potential proposes how the ions follow a strain or a field, and directions in which it slides are pinned. That can leave one cell's modulus a fifth too high. The moduli are Voigt's averages, an upper bound. Neighbours are counted within 1.32 times the cation's usual distance to its three nearest anions, and their means are over the cations. The mean bond length averages each kind of bond's median. The formation energy is from the elements' crystals and molecules, whose runs had their own cutoff and k-meshes, with no correction. The electrons' responses are plain r²SCAN's. The spectrum is of independent electrons on a finer mesh, with the empty bands raised by HSE06's shift. Tauc's line is fitted where α is 30,000 to 200,000 per cm, and no gap is given where it ends well below the cells' lowest transitions. The index is at 633 nm, from ε∞ in a finite field, with that spectrum's dispersion.", "check_against_measurements": {"summary": "Against measurements on dense films and bulk glasses of oxides and oxynitrides, this method's mean error, and its root-mean-square error in a change, were: density 1% low and 5% (45 cases); Young's modulus 18% low and 21% (29 cases); index 1% high and 3% (34 cases); dielectric constant κ 3% low and 37% (76 cases); Tauc gap 13% low and 23% (31 cases, and 1 with no value). Over amorphous materials of all sorts, they were 1% high and 2% for 50 bond lengths, and 1% high and 13% for 53 coordination numbers. No formation energy or thermal conductivity was compared.", "properties": {"density": {"bar": "met", "least_change_taken_as_resolved": "12%"}, "Young's modulus": {"bar": "missed, with an error in a change of 21% (23% among films), against a bar of 11% and 64% for predicting no change", "least_change_taken_as_resolved": "26%"}, "refractive index": {"bar": "missed, with an error in a change of 4.1% among films, against a bar of 3.5% and 19% for predicting no change", "least_change_taken_as_resolved": "7%"}, "dielectric constant κ": {"bar": "missed, with an error in a change of 37% (45% among films), against a bar of 15% and 90% for predicting no change", "least_change_taken_as_resolved": "45%"}, "Tauc gap": {"bar": "missed, with an error in a change of 23%, against a bar of 9% and 39% for predicting no change", "least_change_taken_as_resolved": "26%"}, "mean bond length": {"bar": "missed, with an error in a change of 2.7% among films, against a bar of 2% and 22% for predicting no change", "least_change_taken_as_resolved": "4%"}, "mean coordination number": {"bar": "missed, with an error in a change of 13% (15% among films), against a bar of 10% and 69% for predicting no change", "least_change_taken_as_resolved": "17%"}}}, "atoms_in_the_cell": {"Al": 29, "N": 11, "O": 51, "Si": 12}, "density_g_per_cm3": 3.106, "youngs_modulus_gpa": 168.388, "mean_coordination": 4.488, "mean_bond_length_angstrom": 1.791, "formation_energy_ev_per_atom": -2.74, "static_dielectric_constant": 9.241, "refractive_index": 1.732, "tauc_gap_ev": 5.61, "bulk_modulus_gpa": 126.824, "shear_modulus_gpa": 65.843, "electronic_dielectric_constant": 2.949, "hse06_gap_between_levels_at_gamma_ev": 4.935, "failures": [], "structure_from_the_learned_potential": {"cubic_cell_side_angstrom": 10.381, "positions_angstrom": {"Al": [[5.326, 4.03, 4.591], [2.467, 5.636, 2.293], [7.149, 4.713, 2.453], [5.283, 4.637, 7.172], [9.157, 3.91, 8.603], [8.692, 7.498, 9.018], [1.175, 5.504, 7.998], [9.479, 2.583, 0.88], [4.32, 6.944, 4.868], [7.707, 7.561, 1.406], [3.134, 2.971, 1.114], [3.688, 1.806, 6.625], [0.055, 1.324, 4.855], [0.173, 4.071, 6.232], [4.112, 10.181, 1.847], [6.679, 5.131, 9.871], [2.302, 2.721, 3.981], [4.995, 1.125, 4.143], [1.507, 0.71, 1.682], [1.398, 0.16, 7.304], [9.264, 0.7, 8.164], [1.244, 8.365, 1.868], [0.016, 9.725, 10.114], [1.417, 2.429, 9.1], [4.559, 3.479, 9.32], [3.953, 8.625, 7.267], [1.603, 6.982, 5.043], [8.006, 0.405, 5.091], [6.181, 0.057, 6.952]], "N": [[6.534, 6.051, 1.143], [0.038, 9.806, 1.548], [4.012, 2.544, 4.808], [6.566, 0.962, 10.362], [5.037, 5.295, 8.96], [0.56, 3.859, 8.227], [1.463, 1.072, 3.505], [2.358, 6.317, 8.986], [8.599, 6.028, 2.728], [3.723, 6.205, 1.007], [8.911, 2.254, 9.465]], "O": [[7.325, 3.299, 1.342], [3.229, 1.32, 1.493], [5.662, 1.256, 2.513], [1.652, 8.58, 3.723], [6.316, 0.842, 5.222], [5.09, 7.303, 3.277], [2.757, 6.154, 3.932], [0.063, 7.045, 8.301], [7.593, 9.425, 6.181], [2.062, 8.968, 7.917], [8.677, 2.072, 4.98], [2.431, 3.833, 2.498], [2.853, 3.274, 9.802], [5.461, 7.968, 6.151], [2.269, 1.672, 7.634], [5.157, 9.308, 0.826], [7.08, 3.775, 3.996], [7.616, 6.946, 5.029], [2.537, 9.492, 1.585], [9.23, 7.033, 0.463], [9.357, 10.304, 4.076], [7.297, 8.353, 10.208], [2.063, 10.36, 5.683], [5.22, 4.783, 2.919], [4.291, 7.879, 8.883], [6.463, 3.335, 9.117], [7.918, 9.061, 2.346], [0.616, 0.63, 8.988], [5.963, 9.64, 8.472], [8.27, 5.313, 9.195], [9.175, 9.391, 8.904], [10.26, 7.132, 4.696], [4.431, 3.098, 7.579], [1.135, 8.383, 10.273], [9.886, 4.333, 1.04], [7.637, 7.247, 7.639], [8.881, 3.549, 6.89], [0.872, 2.082, 0.641], [3.91, 10.143, 3.718], [0.942, 2.918, 5.149], [0.915, 6.496, 1.908], [1.226, 5.536, 6.233], [7.47, 1.169, 7.707], [4.733, 5.371, 5.653], [8.785, 1.365, 1.98], [6.531, 3.802, 6.215], [3.054, 7.712, 5.91], [4.91, 3.073, 0.717], [9.18, 4.758, 4.994], [10.129, 0.638, 6.595], [4.387, 0.126, 6.786]], "Si": [[7.103, 7.839, 6.285], [6.19, 2.095, 1.23], [6.22, 9.596, 10.044], [1.487, 7.741, 8.856], [7.994, 3.559, 5.437], [5.081, 6.239, 2.05], [3.912, 6.481, 9.604], [9.045, 10.211, 2.433], [8.964, 6.302, 4.379], [9.79, 5.863, 1.487], [7.282, 1.93, 9.172], [2.269, 10.034, 4.136]]}}, "structure_relaxed_by_dft": {"cubic_cell_side_angstrom": 10.376, "positions_angstrom": {"Al": [[5.332, 4.033, 4.59], [2.462, 5.627, 2.296], [7.137, 4.712, 2.443], [5.291, 4.643, 7.166], [9.152, 3.904, 8.593], [8.682, 7.494, 9.018], [1.152, 5.512, 7.995], [9.475, 2.58, 0.877], [4.311, 6.948, 4.86], [7.704, 7.557, 1.409], [3.124, 2.964, 1.104], [3.691, 1.816, 6.624], [0.072, 1.314, 4.855], [0.177, 4.072, 6.227], [4.119, 10.175, 1.855], [6.671, 5.138, 9.855], [2.309, 2.717, 3.974], [5.007, 1.111, 4.153], [1.515, 0.704, 1.669], [1.39, 0.158, 7.302], [9.256, 0.697, 8.164], [1.253, 8.356, 1.862], [0.013, 9.722, 10.113], [1.422, 2.429, 9.083], [4.559, 3.483, 9.313], [3.942, 8.627, 7.255], [1.596, 6.983, 5.04], [8.03, 0.404, 5.126], [6.177, 0.047, 6.949]], "N": [[6.526, 6.053, 1.136], [0.038, 9.787, 1.555], [4.015, 2.541, 4.803], [6.558, 0.964, 10.355], [5.027, 5.303, 8.955], [0.563, 3.852, 8.209], [1.462, 1.072, 3.493], [2.34, 6.305, 8.994], [8.597, 6.03, 2.722], [3.711, 6.204, 1.009], [8.906, 2.245, 9.455]], "O": [[7.323, 3.292, 1.344], [3.234, 1.316, 1.493], [5.656, 1.249, 2.517], [1.653, 8.571, 3.714], [6.331, 0.828, 5.227], [5.085, 7.314, 3.276], [2.755, 6.148, 3.933], [0.052, 7.046, 8.301], [7.602, 9.404, 6.192], [2.05, 8.964, 7.9], [8.682, 2.074, 4.971], [2.424, 3.824, 2.496], [2.853, 3.269, 9.788], [5.454, 7.972, 6.148], [2.272, 1.666, 7.632], [5.162, 9.297, 0.835], [7.088, 3.784, 3.988], [7.605, 6.922, 5.034], [2.544, 9.485, 1.584], [9.225, 7.027, 0.458], [9.359, 10.293, 4.082], [7.296, 8.346, 10.205], [2.04, 10.369, 5.675], [5.225, 4.792, 2.922], [4.269, 7.887, 8.873], [6.455, 3.337, 9.113], [7.912, 9.054, 2.346], [0.612, 0.629, 8.979], [5.956, 9.636, 8.472], [8.27, 5.303, 9.196], [9.164, 9.387, 8.905], [10.249, 7.142, 4.693], [4.426, 3.11, 7.569], [1.141, 8.384, 10.268], [9.889, 4.324, 1.042], [7.617, 7.225, 7.648], [8.875, 3.557, 6.884], [0.878, 2.077, 0.633], [3.909, 10.138, 3.724], [0.952, 2.915, 5.145], [0.913, 6.493, 1.907], [1.218, 5.547, 6.23], [7.462, 1.165, 7.701], [4.743, 5.382, 5.648], [8.796, 1.367, 1.984], [6.525, 3.794, 6.202], [3.047, 7.723, 5.895], [4.903, 3.071, 0.717], [9.194, 4.754, 4.981], [10.108, 0.629, 6.589], [4.382, 0.133, 6.784]], "Si": [[7.096, 7.825, 6.288], [6.183, 2.094, 1.235], [6.22, 9.591, 10.043], [1.487, 7.738, 8.851], [7.997, 3.558, 5.428], [5.077, 6.247, 2.044], [3.898, 6.483, 9.6], [9.044, 10.203, 2.44], [8.959, 6.297, 4.373], [9.786, 5.858, 1.484], [7.274, 1.932, 9.164], [2.265, 10.028, 4.131]]}}, "run_times": ["melt and quench on the learned potential PET-MAD-S 1.6 (with VASP's single points, to correct its pressure), 6 runs (98 to 103 atoms): 7,932 to 13,055 s each on 4 vCPUs (AMD EPYC).", "r²SCAN+rVV10 relaxation in VASP, 6 runs (98 to 103 atoms): 253 to 696 s each on 16 vCPUs (AMD EPYC).", "r²SCAN response to a field in VASP, 4 runs (101 to 103 atoms): 329 to 903 s each on 16 vCPUs (AMD EPYC, Intel Xeon).", "r²SCAN+rVV10 force constants in VASP, 4 runs (101 to 103 atoms): 444 to 699 s each on 16 vCPUs (AMD EPYC, Intel Xeon).", "r²SCAN+rVV10 elastic constants in VASP, 6 runs (98 to 103 atoms): 463 to 1,087 s each on 16 vCPUs (AMD EPYC, Intel Xeon).", "HSE06 levels in VASP, 4 runs (101 to 103 atoms): 76 to 168 s each on 16 vCPUs (AMD EPYC, Intel Xeon).", "r²SCAN optical spectrum in VASP, 4 runs (101 to 103 atoms): 399 to 742 s each on 16 vCPUs (AMD EPYC)."]}